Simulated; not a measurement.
{"material": "amorphous Ga₈₇Sn₁₃ oxide", "nominal_atomic_percent": {"Ga": 33.92, "O": 61.01, "Sn": 5.07}, "how_its_cells_were_made": "The learned potential PET-MAD-S 1.6 cooled 6 melts of about 100 atoms (starting temperature 2800 to 3200 K) at 63 to 71 K/ps, with its pressure corrected to DFT's, to 45% of their starting temperature, and then to 300 K in a few ps. VASP, in r²SCAN+rVV10 without spin, then relaxed each glass's atoms and volume at 0 K. Springs kept the hot anions from pairing. So fast a quench leaves more disorder than a real glass has, and the composition may really crystallise or unmix.", "cell": "Number 3 of 6. One cell's values scatter about the glass's.", "atoms_in_the_cell": {"Ga": 34, "O": 61, "Sn": 5}, "structure": {"method": "A learned potential's quench, last relaxed in r²SCAN+rVV10 by our DFT code.", "cubic_cell_side_angstrom": 10.597, "positions_angstrom": {"Ga": [[2.35, 4.41, 5.8], [6.06, 7.49, 5.0], [9.31, 1.16, 9.87], [5.98, 1.54, 5.01], [0.3, 7.16, 7.76], [9.95, 2.84, 2.72], [4.8, 4.08, 0.07], [7.73, 6.36, 7.38], [4.44, 3.14, 7.48], [8.49, 8.61, 9.69], [2.5, 5.23, 8.54], [9.45, 0.06, 1.83], [1.54, 8.7, 1.54], [0.32, 6.55, 0.11], [5.26, 4.71, 5.19], [1.12, 2.47, 8.22], [1.68, 0.75, 0.05], [5.05, 0.6, 1.71], [3.82, 6.89, 3.0], [8.54, 3.54, 8.24], [8.94, 8.99, 4.39], [3.83, 7.12, 10.49], [10.34, 10.33, 7.62], [7.86, 5.52, 0.04], [0.35, 3.68, 0.15], [6.22, 1.55, 9.57], [6.51, 3.08, 2.19], [4.23, 9.89, 9.31], [2.69, 3.87, 2.68], [10.0, 4.71, 5.68], [3.05, 0.57, 6.51], [3.54, 8.15, 7.23], [1.1, 9.18, 5.38], [7.77, 5.23, 3.41]], "O": [[9.41, 1.17, 3.36], [0.17, 1.43, 6.96], [3.06, 9.91, 7.83], [0.05, 8.16, 4.27], [1.09, 5.63, 5.25], [8.36, 9.34, 2.7], [10.09, 7.6, 9.4], [3.94, 5.41, 9.75], [0.58, 8.82, 7.12], [7.69, 5.08, 8.79], [7.13, 6.93, 3.31], [3.57, 0.54, 2.7], [5.77, 9.7, 0.88], [7.39, 7.92, 8.29], [4.1, 3.47, 1.63], [2.15, 6.87, 7.8], [4.83, 7.03, 1.45], [10.09, 3.07, 9.11], [6.07, 1.83, 0.75], [0.14, 7.39, 1.77], [6.48, 4.52, 0.76], [0.92, 3.61, 2.02], [8.76, 3.44, 6.43], [5.59, 3.04, 6.06], [6.16, 1.52, 3.21], [9.43, 5.61, 4.1], [9.61, 5.15, 0.48], [2.65, 8.39, 2.94], [7.45, 0.8, 5.91], [2.92, 2.1, 7.43], [2.85, 8.4, 5.48], [3.26, 3.65, 4.44], [6.69, 5.87, 5.95], [3.82, 4.81, 6.96], [9.85, 10.21, 5.49], [4.41, 8.09, 9.07], [2.35, 5.75, 2.68], [7.68, 8.44, 5.57], [5.77, 0.08, 8.55], [1.33, 4.15, 7.38], [3.43, 0.22, 0.03], [7.68, 7.38, 0.38], [8.63, 10.07, 8.21], [0.78, 10.34, 1.42], [2.1, 7.72, 0.1], [10.48, 3.14, 4.61], [5.36, 8.73, 3.63], [1.77, 2.51, 10.06], [9.82, 1.89, 0.91], [4.64, 0.38, 5.54], [6.22, 4.25, 3.69], [0.38, 0.39, 9.29], [5.11, 2.99, 9.15], [8.69, 10.18, 0.16], [8.32, 3.7, 2.47], [5.32, 8.45, 6.53], [1.27, 5.17, 9.96], [4.54, 6.33, 4.58], [9.59, 6.1, 6.97], [2.0, 0.18, 5.03], [7.87, 2.0, 9.01]], "Sn": [[3.68, 9.79, 4.1], [6.61, 8.27, 1.92], [9.4, 1.6, 5.41], [6.94, 9.61, 7.11], [0.58, 6.41, 3.46]]}}, "density": {"method": "The volume that VASP's r²SCAN+rVV10 gave after the learned potential's quench.", "known_error": "It was 4% from the measured density (root mean square) in 45 oxide glasses and dense films.", "g_per_cm3": 5.5}, "thermal_conductivity": {"method": "Calculated by the harmonic theory of Allen and Feldman, in r²SCAN+rVV10 without spin, by our plane-wave PAW DFT code. That relaxed the cell's atoms again at its volume, to 0.003 eV/Å, and found its force constants by perturbation theory, at 500 eV and Γ. They were interpolated to 4×4×4 wavevectors, with the long-ranged forces of the Born charges. A mode's diffusivity sums its couplings to the others by the heat flux, and we gave that sum's delta function a Gaussian's standard deviation of 1.1 meV, which is four spacings of the lower half of the modes. The modes have Bose–Einstein statistics, and the structure is frozen at every temperature. Anharmonicity, the long free paths of sound waves, any electrons' heat and a film's interfaces are left out.", "known_error": "It usually reads low, and it failed its check on films. For about 55 bulk oxide glasses at room temperature, it gave a median 0.8 of the measured value, and 0.65 to 1.1 for eight in ten. About a quarter of those were measured as diffusivities, which we multiplied by our own heat capacities. For 19 oxide and nitride films the median was 0.8 too, but that range was 0.5 to 1.6, and it predicted the changes between one laboratory's films no better than assuming none. In–Zn and In–Ga–Zn oxides read 0.45 to 0.75, and no oxide of Hf or Zr could be checked. Other temperatures are nearly unchecked, and the cold values can be much lower still, as Si₃N₄'s was at 100 K.", "at_300_k_w_per_m_k": 0.898, "along_x_y_and_z_at_300_k_w_per_m_k": [0.826, 0.911, 0.957], "by_temperature_w_per_m_k": {"100 K": 0.49, "150 K": 0.656, "200 K": 0.766, "250 K": 0.843, "300 K": 0.898, "400 K": 0.966, "500 K": 1.0, "600 K": 1.03}}, "dielectric_response": {"method": "Perturbation theory in r²SCAN+rVV10 by our DFT code, on a shifted 2×2×2 mesh, with the ions' part from the harmonic modes at Γ. One soft mode can dominate that part in a cell.", "known_error": "These weren't themselves checked against measurements. In 356 oxide cells both constants were a median 2% above those of a method in VASP, whose static constant erred by about 25% against measured oxides. That one was 1.6 to 1.8 times too high for five of nine films with much La or Zr, and only 0.4 to 0.6 of the four highest measured constants, those of Nb₂O₅, SrTa₂O₆, LaLuO₃ and a bismuth borate.", "electronic_dielectric_constant": 3.71, "static_dielectric_constant": 12.9, "mean_born_charges_e": {"Ga": 2.98, "O": -1.99, "Sn": 4.05}}, "run_times": ["r²SCAN+rVV10 relaxation, perturbation theory with a field and Allen–Feldman sums in our DFT code (100 atoms): 627 s on 16 vCPUs (AMD EPYC)."]}